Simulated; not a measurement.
{"formula": "Ni4Zn3Si", "space_group": "P4/mmm", "property": "orbital make-up of the electronic states", "method": {"name": "r²SCAN, with Löwdin's projections of the states", "program": "our DFT code", "known_error": "In our tests on 61 crystals, our DFT code and VASP agreed within 0.05 eV on a centre and 1 point on a share nine times in ten, but another choice of orbitals often changes a share by 10 to 60% of itself, and typically moves a centre by 0.1 eV, or by 0.3 for an early metal's d and 0.7 for a metal's p."}, "notes": ["Our DFT code projects the states on free atoms' orbitals, made orthogonal by Löwdin's method, and our own script averages over energy, so counts and shares are approximate.", "A shell's centre is the mean energy of the middle 80% of its filled states, over all its element's atoms, and its marks are the means around their 10% and 90% points. Its count includes its share of the bonds, so a formally empty shell has one too.", "In our tests against measurement (in arXiv:1505.05245 and arXiv:2007.11150), r²SCAN put the d states of Zn and Cd 1.6 to 3.2 eV too high.", "Energies are from the Fermi level, and states are counted down to −12 eV, or −17 for Zn 3d and Si 3p. A shell may have gaps between its marks, so its centre is a mean and needn't be a level. Weight in a distant band can pull a mark far out, and the centre too.", "Densities of states are of both spins, and are converged to about 5%, except beside narrow peaks and in dips. Those at the Fermi level are averaged over about 0.1 eV, so beside a steep edge they take in its tail.", "The rest of the states lies in shells that aren't named, such as most elements' outer s, or in no orbital, as between the atoms. Most metals' empty p shells aren't projected on, so their neighbours' counts and shares take in part of that weight."], "structure": {"cell": {"a": 2.692, "c": 12.607}, "sites": [["Ni", "2g", 0, 0, 0.1269], ["Ni", "2g", 0, 0, 0.3926], ["Zn", "1c", 0.5, 0.5, 0], ["Zn", "2h", 0.5, 0.5, 0.2541], ["Si", "1d", 0.5, 0.5, 0.5]], "relaxed_in": "r²SCAN", "starting_structure": "a calculated one from the Alexandria database"}, "values": {"filled_shells": {"Ni 3d": {"electrons_per_atom": 9.0, "centre_eV": -2.19, "lower_mark_eV": -4.2, "upper_mark_eV": -1.0}, "Zn 3d": {"electrons_per_atom": 10.0, "centre_eV": -7.53, "lower_mark_eV": -8.0, "upper_mark_eV": -6.9}, "Si 3p": {"electrons_per_atom": 3.1, "centre_eV": -5.76, "lower_mark_eV": -10.1, "upper_mark_eV": -1.6}}, "states_at_the_fermi_level_per_eV_per_atom": 0.36, "mean_states_per_eV_per_atom_in_ranges_from_the_fermi_level": {"−1.5 to 0 eV": 0.96, "−0.3 to 0 eV": 0.35, "0 to 0.3 eV": 0.35, "0 to 1.5 eV": 0.32}, "shares_at_the_fermi_level_percent": {"Ni 3d": 58, "Si 3p": 8, "Zn 3d": 1, "the rest": 33}, "states_at_the_fermi_level_per_eV_per_atom_of_its_element": {"Ni 3d": 0.42, "Zn 3d": 0.009, "Si 3p": 0.22}}, "ground_state": {"method": "r²SCAN", "program": "our DFT code", "energy_above_hull_meV_per_atom": 24, "magnetic_order": "none"}, "notes_on_the_results": {"notes": ["Within 1.5 eV of the Fermi level the density of states, per eV and atom and averaged over about 0.1 eV, is highest (2.22) at −1.20 eV. It stays above half of that from −1.48 to −0.98 eV. Within 1.5 eV of the Fermi level it is lowest (0.24) at the upper end of that range."]}, "run_times": {"this_property": ["Our DFT code, r²SCAN single point with density of states (8 atoms, 507 k-points, 3,456-point k-mesh for the density of states): 14 s on 16 vCPUs (AMD EPYC)."]}}